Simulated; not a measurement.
{"formula": "BeCl2", "space_group": "Ibam", "property": "Seebeck coefficient against doping and temperature", "of": {"carriers": "electrons"}, "method": {"name": "Boltzmann equation at a constant relaxation time, on r²SCAN's bands with spin–orbit coupling and without rVV10", "program": "The DFT code and BoltzTraP2 26.3.1", "known_error": "In our only tests with gaps over 1 eV in r²SCAN, on three oxides and TiCoSb, whose gaps reach 2.2 eV, it fell short of all 14 measured coefficients, typically by a third."}, "notes": ["BoltzTraP2 interpolated the bands from 167 k-points that symmetry leaves distinct, and misses further points near the edges by about 1 meV.", "Each mass is that of one parabolic band with as many electrons and the same conductivity or Seebeck coefficient.", "The values without an axis are for grains of all orientations side by side.", "While one sign of carrier conducts, the coefficient depends on how the relaxation time changes with energy, and not on its length. The second set of values has scattering in proportion to the density of states, which in doped crystals missed measurements by more, nearly always falling short, and sometimes had the wrong sign.", "Doping only moves the Fermi level in the static crystal's bands, which is crude at 10²¹ per cm³. Phonon drag and polarons are left out, and whether the crystal can be so doped or so heated isn't calculated.", "The remaining notes are on the crystal's structure and ground state.", "A real form can lie above another if it is made at high pressure or temperature. DFT can also misrank two forms, as r²SCAN puts rutile above anatase, and hcp Co above bcc.", "The gap of a halide in r²SCAN+rVV10 is typically 25 to 35% too narrow, by our tests."], "caution": "Some of these results are doubtful; see the notes after them.", "values": {"net_doping_per_cm3": [1e+18, 1e+19, 1e+20, 1e+21], "seebeck_coefficient_microvolt_per_K": {"300 K": [-433, -240, -85, -36], "600 K": [-533, -337, -164, -71], "900 K": [-606, -409, -227, -102]}, "seebeck_coefficient_with_scattering_by_density_of_states_microvolt_per_K": {"300 K": [-383, -195, -52, -9], "600 K": [-470, -275, -98, -15], "900 K": [-523, -326, -140, -27]}, "seebeck_coefficient_by_axis_microvolt_per_K": {"a": {"300 K": [-432, -240, -85, -38], "600 K": [-530, -334, -159, -78], "900 K": [-602, -406, -224, -114]}, "b": {"300 K": [-433, -240, -85, -36], "600 K": [-535, -339, -168, -66], "900 K": [-609, -412, -230, -91]}, "c": {"300 K": [-433, -240, -86, -34], "600 K": [-533, -338, -164, -69], "900 K": [-606, -409, -227, -102]}}, "conductivity_over_relaxation_time_1e18_per_ohm_m_s": {"300 K": [0.045, 0.45, 4.3, 40], "600 K": [0.044, 0.44, 4.3, 38], "900 K": [0.042, 0.42, 4.1, 36]}, "conductivity_over_relaxation_time_by_axis_1e18_per_ohm_m_s": {"a": {"300 K": [0.044, 0.44, 4.3, 35], "600 K": [0.043, 0.43, 4.1, 34], "900 K": [0.041, 0.41, 3.9, 34]}, "b": {"300 K": [0.039, 0.39, 3.8, 39], "600 K": [0.038, 0.38, 3.8, 37], "900 K": [0.038, 0.38, 3.7, 33]}, "c": {"300 K": [0.051, 0.51, 4.9, 45], "600 K": [0.05, 0.49, 4.9, 43], "900 K": [0.048, 0.48, 4.7, 41]}}, "fermi_level_above_the_conduction_band_bottom_eV": {"300 K": [-0.06, 0.0, 0.12, 0.41], "600 K": [-0.19, -0.06, 0.1, 0.4], "900 K": [-0.33, -0.15, 0.05, 0.37]}, "conductivity_mass_in_electron_masses": {"300 K": [0.63, 0.63, 0.65, 0.71], "600 K": [0.65, 0.65, 0.66, 0.74], "900 K": [0.67, 0.67, 0.68, 0.78]}, "seebeck_mass_in_electron_masses": {"300 K": [0.62, 0.62, 0.64, 1.2], "600 K": [0.68, 0.68, 0.75, 1.2], "900 K": [0.8, 0.8, 0.87, 1.2]}, "highest_power_factor_over_relaxation_time_1e10_W_per_m_K2_s": {"300 K": 5.7, "600 K": 19, "900 K": 38}, "doping_at_that_power_factor_per_cm3": {"300 K": 7e+20, "600 K": 8e+20, "900 K": 1e+21}, "seebeck_coefficient_at_that_power_factor_microvolt_per_K": {"300 K": -45, "600 K": -79, "900 K": -102}, "with_a_coefficient_of_at_least_100_microvolt_per_K": {"highest_power_factor_over_relaxation_time_1e10_W_per_m_K2_s": {"300 K": 3.3, "600 K": 18}, "doping_at_that_power_factor_per_cm3": {"300 K": 4e+19, "600 K": 4e+20}, "seebeck_coefficient_at_that_power_factor_microvolt_per_K": {"300 K": -130, "600 K": -100}}, "gap_of_these_bands_eV": 7.03}, "structure": {"cell": {"a": 5.155, "b": 9.693, "c": 5.204}, "sites": [["Be", "4a", 0, 0, 0.25], ["Cl", "8j", 0.2129, 0.1135, 0]], "relaxed_in": "r²SCAN+rVV10", "starting_structure": "a measured one from the Crystallography Open Database"}, "ground_state": {"method": "r²SCAN+rVV10", "program": "dft", "energy_above_hull_meV_per_atom": 16, "magnetic_order": "none"}, "notes_on_the_results": {"notes": ["The bands have a gap of 7.03 eV, against a gap of 7.03 eV without spin–orbit coupling.", "Within 0.3 eV of their bottom, the conduction bands have minima at Γ (one valley) and at the zone-boundary point k = (0, 1, 0) (one valley, 0.22 eV higher). Here k is in the reciprocal axes of the conventional cell. Valleys with a barrier of under 15 meV between them count as one.", "The highest power factor is sought among the dopings of 10¹⁷ to 10²¹ per cm³ that give the coefficient the carriers' own sign, and leave the Fermi level within 0.5 eV of the gap. At 900 K it is still rising at one of those limits. At 300 and 600 K its coefficient is under 100 μV/K in size, so the carriers' own conduction of heat would leave a poor thermoelectric.", "The remaining notes are on the crystal's structure and ground state.", "The crystal lies 16 meV per atom above another structure of this formula, a measured one (COD 1526854) in space group I4_1/acd."]}, "run_times": {"this_property": ["r²SCAN single point, 2 runs (6 atoms): 5 s (75 k-points) and 6 s (300 k-points) on 4 vCPUs (AMD EPYC).", "r²SCAN single point with band energies, 2 runs (6 atoms, 75 k-points): 5 s (bands at 11 k-points) and 6 s (bands at 96 k-points) on 4 vCPUs (AMD EPYC).", "r²SCAN+SOC single point with band energies, 2 runs (6 atoms, 75 k-points): 9 s (bands at 58 k-points) and 9 s (bands at 124 k-points) on 16 vCPUs (AMD EPYC).", "r²SCAN+SOC single point with band energies (6 atoms, 75 k-points, bands at 25 k-points): 10 s on 4 vCPUs (AMD EPYC).", "BoltzTraP2, band interpolation and Boltzmann transport (6 atoms, 9 bands, 167 irreducible k-points): 7 s on 4 vCPUs (AMD EPYC).", "BoltzTraP2, band interpolation and search for valleys (6 atoms, 9 bands, 167 irreducible k-points): 3 s on 4 vCPUs (AMD EPYC).", "Together these used 7.6 vCPU-minutes."]}}